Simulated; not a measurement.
{"formula": "BaLa2GeN4", "space_group": "Cmcm", "property": "effective masses", "method": {"name": "r²SCAN without spin–orbit coupling or phonons, as the bare bands' conductivity masses, averaged over each edge's carriers at 300 K", "program": "The DFT code and BoltzTraP2 26.3.1"}, "notes": ["A carrier's mass is the harmonic mean over directions.", "The distance to the next band is the least at one k-point, among the states within 0.1 eV of the edge.", "Coordinates of k are in the reciprocal axes of the conventional cell."], "caution": "Some of these results are doubtful; see the notes after them.", "structure": {"cell": {"a": 3.611, "b": 12.745, "c": 12.383}, "sites": [["Ba", "4c", 0, 0.0901, 0.25], ["La", "8f", 0, 0.3695, 0.0412], ["Ge", "4c", 0, 0.8145, 0.25], ["N", "4a", 0, 0, 0], ["N", "4c", 0, 0.4022, 0.25], ["N", "8f", 0, 0.2623, 0.6254]], "relaxed_in": "r²SCAN", "starting_structure": "a calculated one from the Alexandria database"}, "values": {"electron_mass_mₑ": 0.48, "electron_masses_by_direction_mₑ": {"along a": 0.25, "along b": 0.7, "along c": 1.4}, "electron_density_of_states_mass_mₑ": 0.59, "effective_density_of_conduction_states_at_300_K_per_cm3": 1.1e+19, "conduction_bottom_at": "zone-boundary point k = (0, 1, 0)", "distance_to_the_next_conduction_band_eV": 0.06, "hole_mass_mₑ": 3.3, "hole_masses_by_direction_mₑ": {"along a": 1.4, "along c": 8.5, "along b": 10}, "hole_density_of_states_mass_mₑ": 5.1, "effective_density_of_valence_states_at_300_K_per_cm3": 2.9e+20, "valence_top_at": "zone-boundary point k = (0.5, 0.5, 0)", "distance_to_the_next_valence_band_eV": 0.0}, "ground_state": {"method": "r²SCAN", "program": "dft", "energy_above_hull_meV_per_atom": 51, "magnetic_order": "none"}, "notes_on_the_results": {"notes": ["The gap of these bands, 0.75 eV, is well under HSE06's with spin–orbit coupling, 1.38, so a light band's mass is probably too light.", "The remaining notes are on the crystal's structure and ground state.", "At its size, the gap in r²SCAN is typically 20 to 40% too narrow, by our tests, and can be under half the real one."], "on_the_method": {"known_error": "We have no test on bands as narrow as its holes', whose masses depend strongly on the functional, and whose real carriers often hop as small polarons."}}, "run_times": {"this_property": ["r²SCAN single point with band energies, 6 runs (16 atoms, 80 k-points): from 13 s (bands at 50 k-points) to 28 s (bands at 320 k-points) on 16 vCPUs (AMD EPYC), summing to 2.0 min.", "BoltzTraP2, band interpolation and Boltzmann transport (16 atoms, 6 bands, 557 irreducible k-points): 17 s on 4 vCPUs (AMD EPYC).", "Together these used 33 vCPU-minutes."]}}